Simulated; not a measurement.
{"series": "exchange with a surface group, as the crystal changes (reaction: Mg(C₅H₅)₂(g) + H* → MgC₅H₅* + C₅H₆(g); face: (0001); cover of the other sites: H)", "what_changes": "the crystal", "about": "These values are gathered from the members' own records, and the series may have further members that aren't given here. A pair of members is compared in the methods that have both. The methods disagree on it if two put it in opposite orders, each by more than any stated margin, and it's otherwise too close to tell if one is within that margin. Signs are counted likewise. A percentage is null where the mean size is within the margin. Agreement between methods doesn't show that they're right.", "quantities": [{"quantity": "the barrier from the lowest earlier minimum on the surface to the saddle, in eV", "methods_and_checks": ["Plane-wave PAW DFT on slabs in the DFT code, with no zero-point terms. A learned potential proposed the structures, r²SCAN+rVV10 converged them, and any other method is a single point on those. This sort of step hasn't been checked against measurements. Where 17 of our saddles' energies from the gas were set against experiments, mostly for small molecules on silicon and metals, r²SCAN+rVV10 was off by 0.38 eV on average (70% of their mean size), and too low in 16. On the same structures the error was 0.30 eV (55%) in rev-vdW-DF2, 0.28 eV (51%) in RPBE. RPBE has no dispersion term, so can put a state that dispersion binds, as it does a large adsorbed molecule, far too high. The methods' agreement is therefore also counted without it."], "members": [{"member": "AlN, at a surface Al atom, with one top atom in four uncovered", "note": "Its own record lists a doubt. Its barrier is out of a deeper well, in which a bond has already changed.", "r²SCAN+rVV10": 2.24, "HSE06-D3(BJ)": 2.15, "rev-vdW-DF2": 2.01, "RPBE": 1.93}, {"member": "Al₀.₂₅Ga₀.₇₅N, at a surface Ga atom, with one top atom in four uncovered", "note": "Other bonds changed too, so its value isn't this step's."}, {"member": "GaN, at a surface Ga atom, with one top atom in four uncovered", "note": "Its own record lists a doubt.", "r²SCAN+rVV10": 1.4, "HSE06-D3(BJ)": 1.29, "rev-vdW-DF2": 1.21, "RPBE": 1.46, "ωB97M-V": 1.64}, {"member": "InN, at a surface In atom, with one top atom in four uncovered", "r²SCAN+rVV10": 1.27, "HSE06-D3(BJ)": 1.37, "rev-vdW-DF2": 1.1, "RPBE": 1.52}, {"member": "In₀.₂₅Ga₀.₇₅N, at a surface Ga atom, with one top atom in four uncovered", "note": "Its own record lists a doubt. Its barrier is out of a deeper well, in which a ligand has passed to the surface.", "r²SCAN+rVV10": 1.22, "HSE06-D3(BJ)": 1.31, "rev-vdW-DF2": 1.08, "RPBE": 1.43, "ωB97M-V": 1.73}], "agreement": {"margin": 0.03, "all methods but RPBE": {"on_each_member's_sign": {"agree": 4, "disagree": 0}, "on_each_pair's_order": {"agree": 3, "disagree": 2, "too_close_to_tell": 1}}, "all methods": {"on_each_member's_sign": {"agree": 4, "disagree": 0}, "on_each_pair's_order": {"agree": 3, "disagree": 2, "too_close_to_tell": 1}}, "HSE06-D3(BJ) against r²SCAN+rVV10": {"on_each_member's_sign": {"agree": 4, "disagree": 0}, "on_each_pair's_order": {"agree": 4, "disagree": 1, "too_close_to_tell": 1}, "mean_difference": -0.0025, "mean_absolute_difference_as_percent_of_the_mean_size": 6.4, "mean_absolute_difference_in_changes_between_members_as_percent_of_their_mean_size": 25.4}, "rev-vdW-DF2 against r²SCAN+rVV10": {"on_each_member's_sign": {"agree": 4, "disagree": 0}, "on_each_pair's_order": {"agree": 5, "disagree": 0, "too_close_to_tell": 1}, "mean_difference": -0.183, "mean_absolute_difference_as_percent_of_the_mean_size": 11.9, "mean_absolute_difference_in_changes_between_members_as_percent_of_their_mean_size": 9.1}, "ωB97M-V against r²SCAN+rVV10": {"on_each_member's_sign": {"agree": 2, "disagree": 0}, "on_each_pair's_order": {"agree": 0, "disagree": 1}, "mean_difference": 0.375, "mean_absolute_difference_as_percent_of_the_mean_size": 28.6, "mean_absolute_difference_in_changes_between_members_as_percent_of_their_mean_size": 150.0}, "RPBE against r²SCAN+rVV10": {"on_each_member's_sign": {"agree": 4, "disagree": 0}, "on_each_pair's_order": {"agree": 4, "disagree": 1, "too_close_to_tell": 1}, "mean_difference": 0.0525, "mean_absolute_difference_as_percent_of_the_mean_size": 13.5, "mean_absolute_difference_in_changes_between_members_as_percent_of_their_mean_size": 57.4}}}, {"quantity": "the largest rise on the whole way from the reactants to the products, any desorption included, in eV", "methods_and_checks": ["Plane-wave PAW DFT on slabs in the DFT code, with no zero-point terms. A learned potential proposed the structures, r²SCAN+rVV10 converged them, and any other method is a single point on those. This sort of step hasn't been checked against measurements. Where 17 of our saddles' energies from the gas were set against experiments, mostly for small molecules on silicon and metals, r²SCAN+rVV10 was off by 0.38 eV on average (70% of their mean size), and too low in 16. On the same structures the error was 0.30 eV (55%) in rev-vdW-DF2, 0.28 eV (51%) in RPBE. RPBE has no dispersion term, so can put a state that dispersion binds, as it does a large adsorbed molecule, far too high. The methods' agreement is therefore also counted without it."], "members": [{"member": "AlN, at a surface Al atom, with one top atom in four uncovered", "note": "Other bonds changed too, so its value isn't this step's."}, {"member": "Al₀.₂₅Ga₀.₇₅N, at a surface Ga atom, with one top atom in four uncovered", "note": "Other bonds changed too, so its value isn't this step's."}, {"member": "GaN, at a surface Ga atom, with one top atom in four uncovered", "note": "Its own record lists a doubt.", "HSE06-D3(BJ)": 1.96, "rev-vdW-DF2": 1.74, "RPBE": 1.81, "ωB97M-V": 2.14}, {"member": "InN, at a surface In atom, with one top atom in four uncovered", "r²SCAN+rVV10": 1.27, "HSE06-D3(BJ)": 1.37, "rev-vdW-DF2": 1.1, "RPBE": 1.63}, {"member": "In₀.₂₅Ga₀.₇₅N, at a surface Ga atom, with one top atom in four uncovered", "note": "Its own record lists a doubt. Its barrier is out of a deeper well, in which a ligand has passed to the surface.", "r²SCAN+rVV10": 1.81, "HSE06-D3(BJ)": 1.84, "rev-vdW-DF2": 1.43, "RPBE": 1.71, "ωB97M-V": 1.78}]}, {"quantity": "the saddle's energy from the gas, in eV", "methods_and_checks": ["Plane-wave PAW DFT on slabs in the DFT code, with no zero-point terms. A learned potential proposed the structures, r²SCAN+rVV10 converged them, and any other method is a single point on those. This sort of step hasn't been checked against measurements. Where 17 of our saddles' energies from the gas were set against experiments, mostly for small molecules on silicon and metals, r²SCAN+rVV10 was off by 0.38 eV on average (70% of their mean size), and too low in 16. On the same structures the error was 0.30 eV (55%) in rev-vdW-DF2, 0.28 eV (51%) in RPBE. RPBE has no dispersion term, so can put a state that dispersion binds, as it does a large adsorbed molecule, far too high. The methods' agreement is therefore also counted without it."], "members": [{"member": "AlN, at a surface Al atom, with one top atom in four uncovered", "note": "Its own record lists a doubt. Its barrier is out of a deeper well, in which a bond has already changed.", "r²SCAN+rVV10": -0.11, "HSE06-D3(BJ)": -0.65, "rev-vdW-DF2": -0.17, "RPBE": 1.58}, {"member": "Al₀.₂₅Ga₀.₇₅N, at a surface Ga atom, with one top atom in four uncovered", "note": "Its own record lists a doubt. Its path starts with a bond already parted, so its barrier may be only a later part's.", "r²SCAN+rVV10": -0.01, "HSE06-D3(BJ)": -0.37, "rev-vdW-DF2": -0.04, "RPBE": 1.47, "ωB97M-V": 0.12}, {"member": "GaN, at a surface Ga atom, with one top atom in four uncovered", "note": "Its own record lists a doubt.", "r²SCAN+rVV10": 0.34, "HSE06-D3(BJ)": -0.02, "rev-vdW-DF2": 0.3, "RPBE": 1.81, "ωB97M-V": 0.48}, {"member": "InN, at a surface In atom, with one top atom in four uncovered", "r²SCAN+rVV10": 0.09, "HSE06-D3(BJ)": -0.19, "rev-vdW-DF2": 0.12, "RPBE": 1.63}, {"member": "In₀.₂₅Ga₀.₇₅N, at a surface Ga atom, with one top atom in four uncovered", "note": "Its own record lists a doubt. Its barrier is out of a deeper well, in which a ligand has passed to the surface.", "r²SCAN+rVV10": 0.09, "HSE06-D3(BJ)": -0.16, "rev-vdW-DF2": 0.11, "RPBE": 1.71, "ωB97M-V": 0.49}], "agreement": {"margin": 0.03, "all methods but RPBE": {"on_each_member's_sign": {"agree": 1, "disagree": 3, "too_close_to_tell": 1}, "on_each_pair's_order": {"agree": 8, "disagree": 0, "too_close_to_tell": 2}}, "all methods": {"on_each_member's_sign": {"agree": 0, "disagree": 4, "too_close_to_tell": 1}, "on_each_pair's_order": {"agree": 7, "disagree": 1, "too_close_to_tell": 2}}, "HSE06-D3(BJ) against r²SCAN+rVV10": {"on_each_member's_sign": {"agree": 1, "disagree": 2, "too_close_to_tell": 2}, "on_each_pair's_order": {"agree": 9, "disagree": 0, "too_close_to_tell": 1}, "mean_difference": -0.358, "mean_absolute_difference_as_percent_of_the_mean_size": 279.7, "mean_absolute_difference_in_changes_between_members_as_percent_of_their_mean_size": 66.0}, "rev-vdW-DF2 against r²SCAN+rVV10": {"on_each_member's_sign": {"agree": 4, "disagree": 0, "too_close_to_tell": 1}, "on_each_pair's_order": {"agree": 9, "disagree": 0, "too_close_to_tell": 1}, "mean_difference": -0.016, "mean_absolute_difference_as_percent_of_the_mean_size": 28.1, "mean_absolute_difference_in_changes_between_members_as_percent_of_their_mean_size": 24.0}, "ωB97M-V against r²SCAN+rVV10": {"on_each_member's_sign": {"agree": 2, "disagree": 0, "too_close_to_tell": 1}, "on_each_pair's_order": {"agree": 2, "disagree": 0, "too_close_to_tell": 1}, "mean_difference": 0.223, "mean_absolute_difference_as_percent_of_the_mean_size": 152.3, "mean_absolute_difference_in_changes_between_members_as_percent_of_their_mean_size": 77.1}, "RPBE against r²SCAN+rVV10": {"on_each_member's_sign": {"agree": 3, "disagree": 1, "too_close_to_tell": 1}, "on_each_pair's_order": {"agree": 8, "disagree": 1, "too_close_to_tell": 1}, "mean_difference": 1.56, "mean_absolute_difference_as_percent_of_the_mean_size": 1218.8, "mean_absolute_difference_in_changes_between_members_as_percent_of_their_mean_size": 58.0}}}, {"quantity": "the adsorption energy, in eV", "methods_and_checks": ["Plane-wave PAW DFT on slabs in the DFT code, with no zero-point terms. A learned potential proposed the structures, r²SCAN+rVV10 converged them, and any other method is a single point on those. This sort of step hasn't been checked against measurements. Where 17 of our saddles' energies from the gas were set against experiments, mostly for small molecules on silicon and metals, r²SCAN+rVV10 was off by 0.38 eV on average (70% of their mean size), and too low in 16. On the same structures the error was 0.30 eV (55%) in rev-vdW-DF2, 0.28 eV (51%) in RPBE. RPBE has no dispersion term, so can put a state that dispersion binds, as it does a large adsorbed molecule, far too high. The methods' agreement is therefore also counted without it."], "members": [{"member": "AlN, at a surface Al atom, with one top atom in four uncovered", "note": "Its own record lists a doubt. Its barrier is out of a deeper well, in which a bond has already changed.", "r²SCAN+rVV10": -1.69, "HSE06-D3(BJ)": -1.96, "rev-vdW-DF2": -1.57, "RPBE": -0.19}, {"member": "GaN, at a surface Ga atom, with one top atom in four uncovered", "note": "Its own record lists a doubt.", "r²SCAN+rVV10": -1.06, "HSE06-D3(BJ)": -1.31, "rev-vdW-DF2": -0.91, "RPBE": 0.44, "ωB97M-V": -1.16}, {"member": "InN, at a surface In atom, with one top atom in four uncovered", "r²SCAN+rVV10": -1.12, "HSE06-D3(BJ)": -1.27, "rev-vdW-DF2": -0.92, "RPBE": 0.11}, {"member": "In₀.₂₅Ga₀.₇₅N, at a surface Ga atom, with one top atom in four uncovered", "note": "Its own record lists a doubt. Its barrier is out of a deeper well, in which a ligand has passed to the surface.", "r²SCAN+rVV10": -1.02, "HSE06-D3(BJ)": -1.16, "rev-vdW-DF2": -0.84, "RPBE": 0.27, "ωB97M-V": -1.11}], "agreement": {"margin": 0.03, "all methods but RPBE": {"on_each_member's_sign": {"agree": 4, "disagree": 0}, "on_each_pair's_order": {"agree": 5, "disagree": 1}}, "all methods": {"on_each_member's_sign": {"agree": 1, "disagree": 3}, "on_each_pair's_order": {"agree": 4, "disagree": 2}}, "HSE06-D3(BJ) against r²SCAN+rVV10": {"on_each_member's_sign": {"agree": 4, "disagree": 0}, "on_each_pair's_order": {"agree": 5, "disagree": 1}, "mean_difference": -0.202, "mean_absolute_difference_as_percent_of_the_mean_size": 16.6, "mean_absolute_difference_in_changes_between_members_as_percent_of_their_mean_size": 23.7}, "rev-vdW-DF2 against r²SCAN+rVV10": {"on_each_member's_sign": {"agree": 4, "disagree": 0}, "on_each_pair's_order": {"agree": 5, "disagree": 0, "too_close_to_tell": 1}, "mean_difference": 0.163, "mean_absolute_difference_as_percent_of_the_mean_size": 13.3, "mean_absolute_difference_in_changes_between_members_as_percent_of_their_mean_size": 13.0}, "ωB97M-V against r²SCAN+rVV10": {"on_each_member's_sign": {"agree": 2, "disagree": 0}, "on_each_pair's_order": {"agree": 1, "disagree": 0}, "mean_difference": -0.095, "mean_absolute_difference_as_percent_of_the_mean_size": 9.1, "mean_absolute_difference_in_changes_between_members_as_percent_of_their_mean_size": 25.0}, "RPBE against r²SCAN+rVV10": {"on_each_member's_sign": {"agree": 1, "disagree": 3}, "on_each_pair's_order": {"agree": 5, "disagree": 1}, "mean_difference": 1.38, "mean_absolute_difference_as_percent_of_the_mean_size": 112.9, "mean_absolute_difference_in_changes_between_members_as_percent_of_their_mean_size": 49.3}}}, {"quantity": "the reaction energy, in eV", "methods_and_checks": ["Plane-wave PAW DFT on slabs in the DFT code, with no zero-point terms. A learned potential proposed the structures, r²SCAN+rVV10 converged them, and any other method is a single point on those. This sort of step hasn't been checked against measurements. Where 17 of our saddles' energies from the gas were set against experiments, mostly for small molecules on silicon and metals, r²SCAN+rVV10 was off by 0.38 eV on average (70% of their mean size), and too low in 16. On the same structures the error was 0.30 eV (55%) in rev-vdW-DF2, 0.28 eV (51%) in RPBE. RPBE has no dispersion term, so can put a state that dispersion binds, as it does a large adsorbed molecule, far too high. The methods' agreement is therefore also counted without it."], "members": [{"member": "AlN, at a surface Al atom, with one top atom in four uncovered", "note": "Other bonds changed too, so its value isn't this step's."}, {"member": "Al₀.₂₅Ga₀.₇₅N, at a surface Ga atom, with one top atom in four uncovered", "note": "Its own record says why its value may be off, so it's left out here."}, {"member": "GaN, at a surface Ga atom, with one top atom in four uncovered", "note": "Its own record says why its value may be off, so it's left out here."}, {"member": "InN, at a surface In atom, with one top atom in four uncovered", "r²SCAN+rVV10": 0.06, "HSE06-D3(BJ)": -0.23, "rev-vdW-DF2": -0.05, "RPBE": 0.49}, {"member": "In₀.₂₅Ga₀.₇₅N, at a surface Ga atom, with one top atom in four uncovered", "note": "Its own record lists a doubt. Its barrier is out of a deeper well, in which a ligand has passed to the surface.", "r²SCAN+rVV10": 0.67, "HSE06-D3(BJ)": 0.37, "rev-vdW-DF2": 0.47, "RPBE": 0.89, "ωB97M-V": 0.54}], "agreement": {"margin": 0.03, "all methods but RPBE": {"on_each_member's_sign": {"agree": 1, "disagree": 1}, "on_each_pair's_order": {"agree": 1, "disagree": 0}}, "all methods": {"on_each_member's_sign": {"agree": 1, "disagree": 1}, "on_each_pair's_order": {"agree": 1, "disagree": 0}}, "HSE06-D3(BJ) against r²SCAN+rVV10": {"on_each_member's_sign": {"agree": 1, "disagree": 1}, "on_each_pair's_order": {"agree": 1, "disagree": 0}, "mean_difference": -0.295, "mean_absolute_difference_as_percent_of_the_mean_size": 80.8, "mean_absolute_difference_in_changes_between_members_as_percent_of_their_mean_size": 1.6}, "rev-vdW-DF2 against r²SCAN+rVV10": {"on_each_member's_sign": {"agree": 1, "disagree": 1}, "on_each_pair's_order": {"agree": 1, "disagree": 0}, "mean_difference": -0.155, "mean_absolute_difference_as_percent_of_the_mean_size": 42.5, "mean_absolute_difference_in_changes_between_members_as_percent_of_their_mean_size": 14.8}, "RPBE against r²SCAN+rVV10": {"on_each_member's_sign": {"agree": 2, "disagree": 0}, "on_each_pair's_order": {"agree": 1, "disagree": 0}, "mean_difference": 0.325, "mean_absolute_difference_as_percent_of_the_mean_size": 89.0, "mean_absolute_difference_in_changes_between_members_as_percent_of_their_mean_size": 34.4}}}]}